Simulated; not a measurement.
{"formula": "K2SnCl4F2", "space_group": "C2/m", "property": "effective masses", "method": {"name": "r²SCAN+rVV10 without spin–orbit coupling or phonons, as the bare bands' conductivity masses, averaged over each edge's carriers at 300 K", "program": "The DFT code and BoltzTraP2 26.3.1", "known_error": "In our tests against HSE06 with spin–orbit coupling, r²SCAN's mean masses were 8% off for the electrons of 12 semiconductors and 13% off for the holes of nine, which were mostly too light."}, "notes": ["A carrier's mass is the harmonic mean over directions.", "The distance to the next band is the least at one k-point, among the states within 0.1 eV of the edge.", "The remaining notes are on the crystal's structure and ground state.", "The gap of a halide in r²SCAN+rVV10 is typically 25 to 35% too narrow, by our tests."], "caution": "The crystal's structure or ground state is in some doubt; see the notes after the results.", "values": {"electron_mass_mₑ": 0.73, "electron_masses_by_direction_mₑ": {"along b": 0.55, "normal to the ab plane": 0.67, "along a": 1.3}, "electron_density_of_states_mass_mₑ": 0.75, "effective_density_of_conduction_states_at_300_K_per_cm3": 1.6e+19, "conduction_bottom_at": "Γ", "distance_to_the_next_conduction_band_eV": 2.99, "hole_mass_mₑ": 1.7, "hole_masses_by_direction_mₑ": {"at 4° from the normal to the ab plane": 1.1, "along b": 1.4, "at 4° from a": 12}, "hole_density_of_states_mass_mₑ": 2.4, "effective_density_of_valence_states_at_300_K_per_cm3": 9.1e+19, "valence_top_at": "Γ", "distance_to_the_next_valence_band_eV": 0.34}, "structure": {"cell": {"a": 8.99, "b": 9.713, "c": 6.525, "beta": 131.46}, "sites": [["K", "4g", 0, 0.2096, 0], ["Sn", "2c", 0, 0, 0.5], ["Cl", "4h", 0, 0.2507, 0.5], ["Cl", "4i", 0.2971, 0, 0.9802], ["F", "4i", 0.1494, 0, 0.3732]], "relaxed_in": "r²SCAN+rVV10", "starting_structure": "a calculated one, made by putting other elements into a structure from the Materials Project or the Crystallography Open Database and relaxing it with the learned potential PET-OMat"}, "ground_state": {"method": "r²SCAN+rVV10", "program": "dft", "energy_above_hull_meV_per_atom": 16, "magnetic_order": "none"}, "notes_on_the_results": {"notes": ["The remaining notes are on the crystal's structure and ground state.", "The crystal's relaxation moved far from the starting structure."]}, "run_times": {"this_property": ["r²SCAN+rVV10 single point with band energies, 5 runs (9 atoms, 48 k-points): from 5 s (bands at 76 k-points) to 13 s (bands at 320 k-points) on 16 vCPUs (AMD EPYC), summing to 44 s.", "BoltzTraP2, band interpolation and Boltzmann transport (9 atoms, 4 bands, 588 irreducible k-points): 11 s on 4 vCPUs (AMD EPYC).", "Together these used 12 vCPU-minutes."]}}